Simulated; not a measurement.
{"formula": "Y4CO3", "space_group": "P2/c", "property": "orbital make-up of the electronic states", "method": {"name": "r²SCAN, with Löwdin's projections of the states", "program": "our DFT code", "known_error": "In our tests on 61 crystals, our DFT code and VASP agreed within 0.05 eV on a centre and 1 point on a share nine times in ten, but another choice of orbitals often changes a share by 10 to 60% of itself, and typically moves a centre by 0.1 eV, or by 0.3 for an early metal's d and 0.7 for a metal's p."}, "notes": ["Our DFT code projects the states on free atoms' orbitals, made orthogonal by Löwdin's method, and our own script averages over energy, so counts and shares are approximate.", "A shell's centre is the mean energy of the middle 80% of its filled states, over all its element's atoms, and its marks are the means around their 10% and 90% points. Its count includes its share of the bonds, so a formally empty shell has one too.", "What a shell has below the lowest energy that is counted, as in the 2s bands of N, O and F, is left out, so its count can be short.", "Energies are from the Fermi level, and states are counted down to −12 eV. A shell may have gaps between its marks, so its centre is a mean and needn't be a level. Weight in a distant band can pull a mark far out, and the centre too.", "Densities of states are of both spins, and are converged to about 5%, except beside narrow peaks and in dips. Those at the Fermi level are averaged over about 0.1 eV, so beside a steep edge they take in its tail.", "The rest of the states lies in shells that aren't named, such as most elements' outer s, or in no orbital, as between the atoms. Most metals' empty p shells aren't projected on, so their neighbours' counts and shares take in part of that weight.", "The d shell of Y is wide enough to take in part of the neighbours' states, so its weight in the filled states and at the Fermi level can be too high."], "structure": {"cell": {"a": 5.963, "b": 6.906, "c": 5.975, "beta": 109.35}, "sites": [["Y", "4g", 0.2452, 0.1206, -0.0001], ["Y", "4g", 0.246, 0.3704, 0.4949], ["C", "2e", 0, 0.131, 0.25], ["O", "2e", 0, 0.6206, 0.25], ["O", "2f", 0.5, 0.3809, 0.25], ["O", "2f", 0.5, 0.8663, 0.25]], "relaxed_in": "r²SCAN", "starting_structure": "a calculated one from the Alexandria database"}, "values": {"filled_shells": {"Y 4d": {"electrons_per_atom": 1.7, "centre_eV": -3.98, "lower_mark_eV": -8.0, "upper_mark_eV": -0.5}, "C 2p": {"electrons_per_atom": 3.3, "centre_eV": -2.76, "lower_mark_eV": -3.2, "upper_mark_eV": -2.4}, "O 2p": {"electrons_per_atom": 4.9, "centre_eV": -6.3, "lower_mark_eV": -7.1, "upper_mark_eV": -5.7}}, "states_at_the_fermi_level_per_eV_per_atom": 0.25, "mean_states_per_eV_per_atom_in_ranges_from_the_fermi_level": {"−1.5 to 0 eV": 0.16, "−0.3 to 0 eV": 0.23, "0 to 0.3 eV": 0.25, "0 to 1.5 eV": 0.37}, "shares_at_the_fermi_level_percent": {"Y 4d": 86, "O 2p": 8, "C 2p": 4, "the rest": 3}, "states_at_the_fermi_level_per_eV_per_atom_of_its_element": {"Y 4d": 0.43, "C 2p": 0.079, "O 2p": 0.051}}, "ground_state": {"method": "r²SCAN", "program": "our DFT code", "energy_above_hull_meV_per_atom": 41, "magnetic_order": "none"}, "notes_on_the_results": {"notes": ["Within 1.5 eV of the Fermi level the density of states, per eV and atom and averaged over about 0.1 eV, is highest (0.52) at +1.45 eV. Within 1.5 eV of the Fermi level it is lowest (0.067) at the lower end of that range."]}, "run_times": {"this_property": ["Our DFT code, r²SCAN single point with density of states (16 atoms, 245 k-points, 1,440-point k-mesh for the density of states): 62 s on 16 vCPUs (AMD EPYC)."]}}